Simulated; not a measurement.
{"material": "amorphous La₇₂Al₂₈ oxide", "family": "amorphous high-κ oxides", "design": {"base": "La", "second": "Al", "second_percent": 28, "third": null, "third_percent": 0, "fourth": null, "fourth_percent": 0, "nitrogen": 0}, "nominal_atomic_percent": {"Al": 11.2, "La": 28.8, "O": 60.0}, "method": "One cell of this glass, which learned potentials quenched from the melt and DFT then relaxed. One cell's values scatter about the glass's. Springs kept the hot anions from pairing. So fast a quench leaves more disorder than a real glass has, and the composition may really crystallise or unmix. VASP then calculated the cells in r²SCAN+rVV10 at one k-point, without spin. A cell counts as relaxed if no force is over 0.15 eV/Å. A learned potential proposes how the ions follow a strain or a field, and directions in which it slides are pinned. That can leave one cell's modulus a fifth too high. The moduli are Voigt's averages, an upper bound. Neighbours are counted within 1.32 times the cation's usual distance to its three nearest anions, and their means are over the cations. The mean bond length averages each kind of bond's median. The formation energy is from the elements' crystals and molecules, whose runs had their own cutoff and k-meshes, with no correction. The electrons' responses are plain r²SCAN's. The spectrum is of independent electrons on a finer mesh, with the empty bands raised by HSE06's shift. Tauc's line is fitted where α is 30,000 to 200,000 per cm, and no gap is given where it ends well below the cells' lowest transitions. The index is at 633 nm, from ε∞ in a finite field, with that spectrum's dispersion.", "check_against_measurements": {"summary": "Against measurements on dense films and bulk glasses of oxides and oxynitrides, this method's mean error, and its root-mean-square error in a change, were: density 1% low and 5% (45 cases); Young's modulus 18% low and 21% (29 cases); index 1% high and 3% (34 cases); dielectric constant κ 3% low and 37% (76 cases); Tauc gap 13% low and 23% (31 cases, and 1 with no value). Over amorphous materials of all sorts, they were 1% high and 2% for 50 bond lengths, and 1% high and 13% for 53 coordination numbers. No formation energy or thermal conductivity was compared.", "properties": {"density": {"bar": "met", "least_change_taken_as_resolved": "12%"}, "Young's modulus": {"bar": "missed, with an error in a change of 21% (23% among films), against a bar of 11% and 64% for predicting no change", "least_change_taken_as_resolved": "26%"}, "refractive index": {"bar": "missed, with an error in a change of 4.1% among films, against a bar of 3.5% and 19% for predicting no change", "least_change_taken_as_resolved": "7%"}, "dielectric constant κ": {"bar": "missed, with an error in a change of 37% (45% among films), against a bar of 15% and 90% for predicting no change", "least_change_taken_as_resolved": "57%"}, "Tauc gap": {"bar": "missed, with an error in a change of 23%, against a bar of 9% and 39% for predicting no change", "least_change_taken_as_resolved": "26%"}, "mean bond length": {"bar": "missed, with an error in a change of 2.7% among films, against a bar of 2% and 22% for predicting no change", "least_change_taken_as_resolved": "4%"}, "mean coordination number": {"bar": "missed, with an error in a change of 13% (15% among films), against a bar of 10% and 69% for predicting no change", "least_change_taken_as_resolved": "17%"}}}, "known_limit": "In the comparison with measurements, five of nine films with much La or Zr had a calculated κ of 1.6 to 1.8 times the measured one, though two of LaLuO₃ had a third too little. So a rise in κ that comes from adding either may not be real.", "atoms_in_the_cell": {"Al": 12, "La": 28, "O": 60}, "density_g_per_cm3": 5.57, "youngs_modulus_gpa": 90.758, "mean_coordination": 5.975, "mean_bond_length_angstrom": 2.331, "formation_energy_ev_per_atom": -3.578, "static_dielectric_constant": 20.4, "refractive_index": 1.976, "tauc_gap_ev": 5.281, "bulk_modulus_gpa": 91.585, "shear_modulus_gpa": 33.996, "electronic_dielectric_constant": 3.796, "hse06_gap_between_levels_at_gamma_ev": 4.759, "failures": [], "structure_from_the_learned_potential": {"cubic_cell_side_angstrom": 11.568, "positions_angstrom": {"Al": [[10.342, 4.929, 7.769], [1.239, 3.965, 6.613], [4.049, 4.714, 5.255], [1.819, 8.856, 7.865], [1.029, 11.029, 9.771], [9.64, 10.52, 10.4], [2.96, 1.554, 3.332], [10.806, 10.401, 7.348], [7.901, 8.528, 4.933], [7.804, 3.415, 7.801], [3.617, 3.602, 0.786], [10.26, 2.045, 6.366]], "La": [[6.467, 8.763, 10.965], [7.009, 5.48, 4.661], [9.657, 3.09, 2.594], [10.803, 7.535, 5.667], [7.007, 5.288, 11.447], [6.976, 6.728, 8.074], [10.337, 7.474, 9.581], [3.966, 11.101, 0.493], [4.405, 10.244, 8.226], [1.73, 0.478, 6.136], [9.688, 2.613, 10.189], [5.108, 1.988, 6.604], [1.514, 9.581, 3.707], [3.382, 5.771, 9.056], [7.733, 10.942, 7.719], [0.497, 0.62, 1.228], [5.589, 10.778, 3.832], [7.904, 0.108, 1.168], [0.424, 5.097, 0.069], [3.924, 7.755, 5.636], [1.553, 5.417, 3.444], [2.718, 2.357, 9.475], [6.212, 1.932, 10.171], [5.892, 2.751, 2.54], [9.666, 11.167, 4.329], [9.304, 7.984, 1.926], [4.503, 7.174, 1.921], [1.625, 8.349, 0.024]], "O": [[4.975, 4.693, 1.139], [1.293, 6.738, 9.99], [7.805, 9.683, 3.609], [3.964, 8.989, 3.569], [3.401, 0.794, 7.794], [7.131, 0.965, 3.238], [4.372, 2.142, 0.069], [9.761, 0.384, 6.837], [3.217, 7.793, 7.932], [7.195, 1.776, 7.79], [7.76, 3.859, 9.506], [9.819, 2.1, 4.695], [4.064, 5.967, 3.99], [11.034, 2.777, 0.379], [1.435, 7.405, 4.738], [1.42, 0.675, 3.475], [2.412, 4.084, 5.313], [2.571, 9.786, 6.494], [2.182, 6.579, 1.527], [0.093, 8.651, 7.641], [8.813, 7.12, 4.306], [1.888, 0.59, 10.784], [9.673, 9.861, 8.773], [7.251, 4.624, 6.734], [2.884, 3.08, 2.359], [5.567, 6.265, 9.922], [11.161, 4.853, 2.441], [4.788, 3.055, 8.794], [2.111, 9.7, 9.429], [9.973, 0.569, 2.164], [8.719, 0.444, 10.248], [0.404, 2.411, 6.563], [4.069, 8.619, 0.087], [5.474, 11.243, 10.077], [8.139, 7.026, 10.139], [10.816, 9.13, 3.229], [2.047, 4.087, 8.125], [2.533, 4.177, 11.114], [7.714, 2.517, 0.528], [11.319, 10.557, 10.907], [6.435, 7.775, 5.55], [3.612, 1.304, 4.948], [4.489, 5.647, 6.67], [6.456, 9.016, 8.539], [6.854, 7.198, 1.236], [9.455, 6.442, 7.56], [6.026, 10.382, 1.333], [4.25, 0.681, 2.497], [8.757, 9.61, 0.064], [1.837, 10.236, 1.473], [9.576, 3.282, 7.502], [11.529, 5.172, 6.476], [5.786, 11.161, 6.385], [10.85, 7.253, 0.34], [5.324, 3.623, 4.733], [10.657, 4.809, 9.516], [7.681, 4.277, 2.868], [8.939, 9.351, 6.108], [11.522, 10.398, 5.627], [0.411, 11.466, 8.229]]}}, "structure_relaxed_by_dft": {"cubic_cell_side_angstrom": 11.553, "positions_angstrom": {"Al": [[10.331, 4.914, 7.771], [1.238, 3.952, 6.61], [4.063, 4.704, 5.269], [1.811, 8.84, 7.871], [1.022, 11.032, 9.756], [9.626, 10.512, 10.387], [2.948, 1.554, 3.333], [10.782, 10.379, 7.327], [7.898, 8.533, 4.945], [7.797, 3.406, 7.773], [3.611, 3.597, 0.783], [10.253, 2.036, 6.367]], "La": [[6.453, 8.73, 10.942], [6.986, 5.506, 4.628], [9.625, 3.09, 2.598], [10.798, 7.512, 5.675], [6.995, 5.261, 11.474], [6.951, 6.666, 8.082], [10.309, 7.461, 9.572], [3.955, 11.086, 0.487], [4.399, 10.214, 8.211], [1.735, 0.46, 6.132], [9.646, 2.618, 10.18], [5.121, 1.97, 6.584], [1.502, 9.568, 3.685], [3.377, 5.77, 9.056], [7.724, 10.905, 7.71], [0.501, 0.639, 1.228], [5.581, 10.769, 3.829], [7.887, 0.105, 1.162], [0.433, 5.083, 0.058], [3.915, 7.743, 5.634], [1.56, 5.39, 3.438], [2.755, 2.358, 9.452], [6.21, 1.928, 10.141], [5.879, 2.757, 2.541], [9.656, 11.162, 4.316], [9.291, 7.97, 1.924], [4.494, 7.18, 1.931], [1.61, 8.349, 0.021]], "O": [[4.966, 4.686, 1.152], [1.285, 6.752, 9.961], [7.802, 9.697, 3.623], [3.956, 8.983, 3.571], [3.406, 0.793, 7.788], [7.132, 0.982, 3.236], [4.386, 2.145, 0.071], [9.75, 0.375, 6.814], [3.217, 7.789, 7.935], [7.205, 1.758, 7.78], [7.73, 3.892, 9.466], [9.815, 2.111, 4.689], [4.099, 5.952, 4.001], [11.005, 2.779, 0.37], [1.429, 7.382, 4.718], [1.405, 0.682, 3.465], [2.427, 4.079, 5.323], [2.571, 9.768, 6.495], [2.18, 6.582, 1.539], [0.089, 8.636, 7.637], [8.81, 7.125, 4.314], [1.876, 0.619, 10.762], [9.662, 9.84, 8.766], [7.262, 4.606, 6.685], [2.869, 3.076, 2.352], [5.544, 6.256, 9.944], [11.151, 4.844, 2.433], [4.811, 3.073, 8.754], [2.108, 9.699, 9.427], [9.952, 0.568, 2.135], [8.691, 0.441, 10.232], [0.414, 2.392, 6.56], [4.057, 8.603, 0.079], [5.474, 11.228, 10.054], [8.125, 6.991, 10.152], [10.802, 9.137, 3.195], [2.011, 4.08, 8.14], [2.544, 4.182, 11.094], [7.691, 2.545, 0.507], [11.302, 10.564, 10.898], [6.411, 7.791, 5.519], [3.614, 1.287, 4.936], [4.501, 5.637, 6.689], [6.437, 8.968, 8.516], [6.841, 7.185, 1.264], [9.436, 6.423, 7.565], [6.017, 10.372, 1.335], [4.233, 0.684, 2.487], [8.737, 9.593, 0.055], [1.848, 10.231, 1.455], [9.571, 3.271, 7.498], [11.51, 5.156, 6.468], [5.782, 11.13, 6.368], [10.828, 7.231, 0.344], [5.328, 3.607, 4.732], [10.64, 4.795, 9.521], [7.663, 4.317, 2.819], [8.949, 9.345, 6.117], [11.516, 10.368, 5.614], [0.4, 11.451, 8.209]]}}, "run_times": ["melt and quench on the learned potential PET-MAD-S 1.6, 3 runs (100 atoms): 7,388 to 7,962 s each on 4 vCPUs (AMD EPYC).", "r²SCAN+rVV10 relaxation in VASP, 6 runs (100 atoms): 562 to 898 s each on 16 vCPUs (AMD EPYC, Intel Xeon).", "r²SCAN response to a field in VASP, 4 runs (100 atoms): 1,899 to 4,425 s each on 16 vCPUs (AMD EPYC, Intel Xeon).", "a step, with no result: 5,065 s on 16 vCPUs (AMD EPYC).", "r²SCAN+rVV10 force constants in VASP, 4 runs (100 atoms): 1,024 to 1,398 s each on 16 vCPUs (AMD EPYC, Intel Xeon).", "r²SCAN+rVV10 elastic constants in VASP, 5 runs (100 atoms): 1,385 to 4,356 s each on 16 vCPUs (AMD EPYC).", "HSE06 levels in VASP, 4 runs (100 atoms): 347 to 497 s each on 16 vCPUs (AMD EPYC, Intel Xeon).", "r²SCAN optical spectrum in VASP, 4 runs (100 atoms): 910 to 1,988 s each on 16 vCPUs (AMD EPYC, Intel Xeon).", "melt and quench on the learned potential PET-MAD-S 1.6 (with VASP's single points, to correct its pressure), 3 runs (100 atoms): 7,757 to 8,150 s each on 4 vCPUs (AMD EPYC).", "r²SCAN+rVV10 elastic constants in VASP, with no result: 2,578 s on 16 vCPUs (AMD EPYC)."]}